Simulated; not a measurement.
{"molecule": "TaCl4(OSiH3)", "what": "How tetrachloro(siloxo)tantalum ionises, takes up an electron and breaks into ions, in the gas", "formula": "H3Cl4OSiTa", "ligands": {"OSiH3": "siloxo"}, "about": "Each species is calculated as one molecule in vacuum, in its lowest form found. Molecules are chosen to fill series, and some have never been made.", "series": ["The ions of TaCl4X, in the gas", "Ions by the loss of Cl from TaCl4X, in the gas", "Ions by the loss of X from TaCl4X, in the gas"], "method": {"program": "PySCF 2.15.1, with density fitting. Our own code converges most of its orbitals, by direct minimisation, moves the atoms, and does some of its sums in a faster order.", "structures": "Relaxed in ωB97X-D3(BJ) and def2-TZVP (def2-SVP on C and H past 12 atoms), with core potentials beyond Kr, and with diffuse s and p functions for an anion. Differences of its forces gave the harmonic vibrations. Hirshfeld's charges and spins rest on spherical, spin-restricted Hartree–Fock atoms in their ground configurations, with fractional fillings.", "search": "A neutral's shapes, conformers and spins were searched with the learned potential OrbMol-v2, and then with DFT. Each ion was relaxed in its likely spins, first in def2-SVP, from the neutral's structure, from forms that the potential proposed and, with up to 8 atoms, from stretched and bent ones. It's the lowest form that any start reached, even if its bonds changed. Other isomers weren't searched for, and may lie lower.", "energies": "Differences of single points on those structures, with all electrons and scalar relativity (X2C), in x2c-TZVPPall with diffuse s, p and d functions (on H, x2c-TZVPall with a diffuse s). Each electronic state is the lowest found in ωB97X-D3(BJ), and the other methods start from it. Open shells are unrestricted, and so is a singlet where that was found to lower it. The main method is ωB97M-V, whose VV10 term is added after convergence, and B2GP-PLYP is a double hybrid. Each species has the spin that is lowest in ωB97M-V, unless all three other functionals put another lower. PBE0, and r²SCAN more so, tend to spread a hole or an extra electron too widely, which makes such ions too stable. An anion counts only if it holds its electron, in ωB97M-V and at its own structure, since the energy of one that doesn't depends on the basis.", "CCSD(T)": "On BHandHLYP's determinant of the same state, in x2c-QZVPPall with diffuse s to f functions (on H, x2c-TZVPPall with diffuse s and p). The empty orbitals are cut to the natural ones with fillings over about 10⁻⁴, and MP2 adds the rest. The valence is correlated, with the outer core of groups 1 to 12 and the filled d shell of groups 13 and 14. It isn't extrapolated to a complete basis.", "shared_terms": "Every method's value includes the same spin–orbit shift, from two-component X2C with Boettger's screening, in a split-valence basis, with 30% exact and 70% non-collinear Slater exchange, whose spin part is scaled where a transition metal's spin would otherwise change. In tests that scaling itself lowered a state by up to 0.14 eV (2% of an ionisation energy), and which states had it isn't recorded. The shift can also miss much of a degenerate level's lowering, which matters most in small radicals of heavy metals. Adiabatic values and thresholds are for 0 K, with the same unscaled zero-point energies. Vertical ones have none. An affinity is positive where the anion lies below the neutral.", "neutrals_whose_search_was_refined_in_PBE0-D3(BJ)_in_dft": ["TaCl4(OSiH3)", "TaCl3(OSiH3)", "TaCl4", "SiH3O"]}, "checks_against_measurements": ["On 24 measured vertical ionisation energies of transition metals' compounds (d⁰ and d¹⁰ halides and oxides, metallocenes and two carbonyls), ωB97M-V is off by a mean of 0.22 eV (2.3%), which passes the limit of 5% that was set beforehand, as do its trends. It had no case like this one, so this counts as unchecked.", "On 23 measured adiabatic ionisation energies of transition metals' compounds (small oxides, carbonyls, Cp compounds and three monofluorides), ωB97M-V is off by a mean of 0.22 eV (2.9%), which passes the limit of 5% that was set beforehand, as do its trends. It had no case like this one, so this counts as unchecked.", "On 36 measured adiabatic electron affinities of transition metals' compounds (mostly oxides and carbonyls, with only two halides), ωB97M-V is off by a mean of 0.20 eV (9.8%), which passes the limit of 12% that was set beforehand, as do its trends. It had no case like this one, so this counts as unchecked.", "On 14 measured vertical detachment energies (two thirds of them of metal halides' closed-shell anions), ωB97M-V is off by a mean of 0.13 eV (2.7%), but that is too few to judge. It gave no value for 1 more. Its mean signed error is -2.0%, and its largest is 0.22 eV. Its differences between related molecules are 17% off, and 5 of the 5 that are clearly not zero have the right sign. The other methods' mean errors are PBE0-D3(BJ) 11.1% on 14, r²SCAN-D4 15.0% on 14, B2GP-PLYP-D3(BJ) 5.4% on 14, CCSD(T) 1.2% on 14.", "On 16 measured thresholds of dissociative ionisation (of halomethanes, three hydrides and three carbonyls), ωB97M-V is off by a mean of 0.25 eV (2.1%), which passes the limit of 3% that was set beforehand, as do its trends. It had no case like this one, so this counts as unchecked.", "Vertical affinities and the other thresholds have no check of their own."], "check_of_the_search": "120 of these molecules, of up to 25 atoms, were drawn at random and calculated again from other starts, with twice the search. Of 63 main-group ones, 59 kept their ionisation energies and adiabatic affinity within 0.05 eV (about 0.5% of an ionisation energy), and in 1 a value changed by over 0.2 eV or only one search found the ion. Of 57 with a transition metal, 54 kept their ionisation energies and adiabatic affinity within 0.05 eV (about 0.5% of an ionisation energy), and in none a value changed by over 0.2 eV or only one search found the ion.", "check_in_a_second_code": "Psi4 1.11 repeated ωB97M-V's single points for 56 small molecules drawn at random, from its own first guess and with no search for the electronic state. Of 99 adiabatic ionisation energies and affinities, 88 agree within 0.02 eV (about 0.2% of an ionisation energy, or 1% of an affinity), and 9 differ by over 0.1 eV. In 8 of those Psi4's total energies are the higher, as they would be if it stopped in a higher state. The median difference is 0.3 meV. ", "doubts": ["Some of these results are doubtful; see the notes after them."], "ionisation": {"vertical_ionisation_energy": {"eV": {"ωB97M-V": 11.01, "PBE0-D3(BJ)": 10.5, "r²SCAN-D4": 10.2, "B2GP-PLYP-D3(BJ)": 10.93, "CCSD(T)": 10.94}, "agreement": "They agree on its sign, and span 0.81 eV (7% of ωB97M-V's).", "of_which_eV": {"spin–orbit": 0.0}}, "adiabatic_ionisation_energy": {"eV": {"ωB97M-V": 9.85, "PBE0-D3(BJ)": 9.67, "r²SCAN-D4": 9.65, "B2GP-PLYP-D3(BJ)": 9.8, "CCSD(T)": 9.89}, "agreement": "They agree on its sign, and span 0.24 eV (2% of ωB97M-V's).", "of_which_eV": {"zero-point": 0.0, "spin–orbit": -0.02}}, "the_ion's_relaxation_from_the_neutral's_structure_in_ωB97M-V_eV": -1.15, "the_orbital_that_is_emptied_in_ωB97M-V": {"percent_on": {"Cl 3p": 99}, "rms_radius_Å": 2.4, "without_that_electron_it_is_a": "doublet"}}, "attachment": {"vertical_electron_affinity": {"eV": {"ωB97M-V": 2.09, "PBE0-D3(BJ)": 1.91, "r²SCAN-D4": 1.75, "B2GP-PLYP-D3(BJ)": 1.84, "CCSD(T)": 1.95}, "agreement": "They agree on its sign, and span 0.34 eV (16% of ωB97M-V's).", "of_which_eV": {"spin–orbit": 0.05}}, "adiabatic_electron_affinity": {"eV": {"ωB97M-V": 2.44, "PBE0-D3(BJ)": 2.2, "r²SCAN-D4": 2.07, "B2GP-PLYP-D3(BJ)": 2.17, "CCSD(T)": 2.31}, "agreement": "They agree on its sign, and span 0.37 eV (15% of ωB97M-V's).", "of_which_eV": {"zero-point": 0.02, "spin–orbit": 0.03}}, "anion's_vertical_detachment_energy": {"eV": {"ωB97M-V": 2.83, "PBE0-D3(BJ)": 2.6, "r²SCAN-D4": 2.42, "B2GP-PLYP-D3(BJ)": 2.53, "CCSD(T)": 2.64}, "agreement": "They agree on its sign, and span 0.41 eV (14% of ωB97M-V's).", "of_which_eV": {"spin–orbit": 0.06}}, "the_ion's_relaxation_from_the_neutral's_structure_in_ωB97M-V_eV": -0.34, "the_extra_electron's_orbital_in_the_relaxed_anion_in_ωB97M-V": {"percent_on": {"Ta 5d": 68, "Cl 3p": 24, "beyond the free atoms' filled and partly filled shells": 7}, "rms_radius_Å": 1.7, "without_that_electron_it_is_a": "singlet"}}, "breaking": {"a_threshold_is": "The least energy that an electron has to bring, for two parts at rest in their lowest forms. An ion can appear later than that, since no barrier or rate of breaking is calculated, and attachment happens only at the molecule's resonances, which aren't calculated either. A negative threshold means that the step gives out energy. To break a bond into neutrals or an ion pair, an electron usually has to excite the molecule first, which can take several eV more than the energy given. Only the breaks that are listed were calculated, and another, such as one within a ligand or the loss of H2 or HX, may need less.", "breaks": [{"parts": [{"species": "TaCl3(OSiH3)", "name": "trichloro(siloxo)tantalum", "spins": {"TaCl3(OSiH3)": "doublet", "TaCl3(OSiH3)⁺": "singlet", "TaCl3(OSiH3)⁻": "singlet"}, "in_ωB97M-V_eV": {"adiabatic ionisation energy": 6.6, "adiabatic electron affinity": 1.79}}, {"species": "Cl", "name": "chlorine atom", "spins": {"Cl": "doublet", "Cl⁺": "triplet", "Cl⁻": "singlet"}, "in_ωB97M-V_eV": {"adiabatic ionisation energy": 12.99, "adiabatic electron affinity": 3.59}}], "thresholds": [{"bond dissociation energy at 0 K": "TaCl4(OSiH3) → TaCl3(OSiH3) + Cl", "eV": {"ωB97M-V": 3.78, "PBE0-D3(BJ)": 3.87, "r²SCAN-D4": 3.99, "B2GP-PLYP-D3(BJ)": 3.96, "CCSD(T)": 3.85}, "agreement": "They agree on its sign, and span 0.21 eV (6% of ωB97M-V's).", "of_which_eV": {"zero-point": -0.06, "spin–orbit": -0.07}}, {"dissociative ionisation": "e⁻ + TaCl4(OSiH3) → TaCl3(OSiH3)⁺ + Cl + 2 e⁻", "eV": {"ωB97M-V": 10.38, "PBE0-D3(BJ)": 10.35, "r²SCAN-D4": 10.39, "B2GP-PLYP-D3(BJ)": 10.34, "CCSD(T)": 10.34}, "agreement": "They agree on its sign, and span 0.05 eV (0% of ωB97M-V's).", "of_which_eV": {"zero-point": -0.03, "spin–orbit": -0.06}, "dissociation_energy_of_TaCl4(OSiH3)⁺_into_these_in_ωB97M-V_eV": 0.52}, {"dissociative ionisation": "e⁻ + TaCl4(OSiH3) → TaCl3(OSiH3) + Cl⁺ + 2 e⁻", "eV": {"ωB97M-V": 16.76, "PBE0-D3(BJ)": 16.84, "r²SCAN-D4": 17.01, "B2GP-PLYP-D3(BJ)": 16.85, "CCSD(T)": 16.75}, "agreement": "They agree on its sign, and span 0.26 eV (2% of ωB97M-V's).", "of_which_eV": {"zero-point": -0.06, "spin–orbit": -0.05}, "dissociation_energy_of_TaCl4(OSiH3)⁺_into_these_in_ωB97M-V_eV": 6.91}, {"dissociative attachment": "e⁻ + TaCl4(OSiH3) → TaCl3(OSiH3)⁻ + Cl", "eV": {"ωB97M-V": 1.99, "PBE0-D3(BJ)": 2.32, "r²SCAN-D4": 2.41, "B2GP-PLYP-D3(BJ)": 2.33, "CCSD(T)": 2.0}, "agreement": "They agree on its sign, and span 0.42 eV (21% of ωB97M-V's).", "of_which_eV": {"zero-point": -0.07, "spin–orbit": -0.12}, "dissociation_energy_of_TaCl4(OSiH3)⁻_into_these_in_ωB97M-V_eV": 4.43}, {"dissociative attachment": "e⁻ + TaCl4(OSiH3) → TaCl3(OSiH3) + Cl⁻", "eV": {"ωB97M-V": 0.19, "PBE0-D3(BJ)": 0.35, "r²SCAN-D4": 0.42, "B2GP-PLYP-D3(BJ)": 0.46, "CCSD(T)": 0.33}, "agreement": "They agree on its sign, and span 0.27 eV (142% of ωB97M-V's).", "of_which_eV": {"zero-point": -0.06, "spin–orbit": -0.03}, "dissociation_energy_of_TaCl4(OSiH3)⁻_into_these_in_ωB97M-V_eV": 2.63}, {"ion pair": "e⁻ + TaCl4(OSiH3) → TaCl3(OSiH3)⁺ + Cl⁻ + e⁻", "eV": {"ωB97M-V": 6.79, "PBE0-D3(BJ)": 6.83, "r²SCAN-D4": 6.82, "B2GP-PLYP-D3(BJ)": 6.83, "CCSD(T)": 6.81}, "agreement": "They agree on its sign, and span 0.04 eV (1% of ωB97M-V's).", "of_which_eV": {"zero-point": -0.03, "spin–orbit": -0.02}}]}, {"parts": [{"species": "TaCl4", "name": "tantalum tetrachloride", "spins": {"TaCl4": "doublet", "TaCl4⁺": "singlet", "TaCl4⁻": "triplet"}, "in_ωB97M-V_eV": {"adiabatic ionisation energy": 7.26, "adiabatic electron affinity": 1.92}}, {"species": "SiH3O", "name": "siloxy radical", "spins": {"SiH3O": "doublet", "SiH3O⁺": "singlet", "SiH3O⁻": "singlet"}, "in_ωB97M-V_eV": {"adiabatic ionisation energy, to SiH3O⁺ (rearranged)": 6.13, "adiabatic electron affinity": 3.17}, "notes": ["SiH3O⁺ has 1 stretched or broken Si–H bond (2.31 Å) and 1 new O–H contact at a bonding distance (0.97 Å).", "In the search's def2-SVP, the lowest form with the neutral's bonds is a triplet 5.1 eV higher, which may not be a minimum."]}], "thresholds": [{"bond dissociation energy at 0 K": "TaCl4(OSiH3) → TaCl4 + SiH3O", "eV": {"ωB97M-V": 4.62, "PBE0-D3(BJ)": 4.61, "r²SCAN-D4": 4.67, "B2GP-PLYP-D3(BJ)": 4.95, "CCSD(T)": 4.82}, "agreement": "They agree on its sign, and span 0.34 eV (7% of ωB97M-V's).", "of_which_eV": {"zero-point": -0.11, "spin–orbit": 0.0}}, {"dissociative ionisation": "e⁻ + TaCl4(OSiH3) → TaCl4⁺ + SiH3O + 2 e⁻", "eV": {"ωB97M-V": 11.88, "PBE0-D3(BJ)": 11.74, "r²SCAN-D4": 11.69, "B2GP-PLYP-D3(BJ)": 11.97, "CCSD(T)": 11.96}, "agreement": "They agree on its sign, and span 0.28 eV (2% of ωB97M-V's).", "of_which_eV": {"zero-point": -0.09, "spin–orbit": 0.02}, "dissociation_energy_of_TaCl4(OSiH3)⁺_into_these_in_ωB97M-V_eV": 2.03}, {"dissociative ionisation": "e⁻ + TaCl4(OSiH3) → TaCl4 + SiH3O⁺ (rearranged) + 2 e⁻", "eV": {"ωB97M-V": 10.76, "PBE0-D3(BJ)": 10.89, "r²SCAN-D4": 11.06, "B2GP-PLYP-D3(BJ)": 11.06, "CCSD(T)": 10.97}, "agreement": "They agree on its sign, and span 0.30 eV (3% of ωB97M-V's).", "of_which_eV": {"zero-point": 0.0, "spin–orbit": 0.0}, "dissociation_energy_of_TaCl4(OSiH3)⁺_into_these_in_ωB97M-V_eV": 0.9}, {"dissociative attachment": "e⁻ + TaCl4(OSiH3) → TaCl4⁻ + SiH3O", "eV": {"ωB97M-V": 2.7, "PBE0-D3(BJ)": 2.81, "r²SCAN-D4": 2.97, "B2GP-PLYP-D3(BJ)": 3.2, "CCSD(T)": 3.0}, "agreement": "They agree on its sign, and span 0.50 eV (19% of ωB97M-V's).", "of_which_eV": {"zero-point": -0.14, "spin–orbit": -0.02}, "dissociation_energy_of_TaCl4(OSiH3)⁻_into_these_in_ωB97M-V_eV": 5.14}, {"dissociative attachment": "e⁻ + TaCl4(OSiH3) → TaCl4 + SiH3O⁻", "eV": {"ωB97M-V": 1.46, "PBE0-D3(BJ)": 1.55, "r²SCAN-D4": 1.58, "B2GP-PLYP-D3(BJ)": 1.74, "CCSD(T)": 1.56}, "agreement": "They agree on its sign, and span 0.28 eV (19% of ωB97M-V's).", "of_which_eV": {"zero-point": -0.12, "spin–orbit": 0.0}, "dissociation_energy_of_TaCl4(OSiH3)⁻_into_these_in_ωB97M-V_eV": 3.89}, {"ion pair": "e⁻ + TaCl4(OSiH3) → TaCl4⁺ + SiH3O⁻ + e⁻", "eV": {"ωB97M-V": 8.71, "PBE0-D3(BJ)": 8.68, "r²SCAN-D4": 8.6, "B2GP-PLYP-D3(BJ)": 8.77, "CCSD(T)": 8.69}, "agreement": "They agree on its sign, and span 0.17 eV (2% of ωB97M-V's).", "of_which_eV": {"zero-point": -0.09, "spin–orbit": 0.02}}]}], "notes": ["In ωB97M-V the lowest dissociative ionisation here is e⁻ + TaCl4(OSiH3) → TaCl3(OSiH3)⁺ + Cl + 2 e⁻, at 10.38 eV. It's the lowest in the other methods too.", "In ωB97M-V the lowest dissociative attachment here is e⁻ + TaCl4(OSiH3) → TaCl3(OSiH3) + Cl⁻, at 0.19 eV. It's the lowest in the other methods too."]}, "structures": [{"species": "TaCl4(OSiH3)", "spin": "singlet", "in_ωB97X-D3(BJ)": {"parts": [{"part": "Ta", "count": 1, "Hirshfeld_charge_e": 0.7}, {"part": "Cl", "count": 2, "distances_Å": {"Ta–Cl": 2.288}, "Hirshfeld_charge_e": -0.13}, {"part": "Cl", "count": 1, "distances_Å": {"Ta–Cl": 2.335}, "Hirshfeld_charge_e": -0.18}, {"part": "Cl", "count": 1, "distances_Å": {"Ta–Cl": 2.324}, "Hirshfeld_charge_e": -0.18}, {"part": "OSiH3", "count": 1, "distances_Å": {"Ta–O": 1.834}, "Hirshfeld_charge_e": -0.08}], "angles_degrees": {"Cl–Ta–Cl": [89, 90, 126, 177], "Cl–Ta–O": [91, 93, 117]}, "zero_point_energy_eV": 0.958, "atoms_Å": "Ta 0.000 0.000 0.000; Cl 2.084 -0.944 0.001; Cl -0.733 -1.734 -1.382; Cl -1.688 -0.506 1.458; Cl 0.758 1.630 1.472; Si -0.882 1.734 -2.817; O -0.364 1.232 -1.309; H -1.065 0.530 -3.652; H 0.164 2.621 -3.365; H -2.153 2.461 -2.627"}}, {"species": "TaCl4(OSiH3)⁺", "spin": "doublet", "⟨S²⟩_in_ωB97M-V": 0.76, "starts_relaxed": {"by the learned potential": 21, "by DFT": 3}, "in_ωB97X-D3(BJ)": {"parts": [{"part": "Ta", "count": 1, "Hirshfeld_charge_e": 0.75, "Hirshfeld_spin": 0.01}, {"part": "Cl", "count": 2, "distances_Å": {"Ta–Cl": 2.239}, "Hirshfeld_charge_e": -0.02, "Hirshfeld_spin": 0.0}, {"part": "Cl", "count": 2, "distances_Å": {"Ta–Cl": 2.42}, "Hirshfeld_charge_e": 0.09, "Hirshfeld_spin": 0.5}, {"part": "OSiH3", "count": 1, "distances_Å": {"Ta–O": 1.784}, "Hirshfeld_charge_e": 0.11, "Hirshfeld_spin": 0.0}], "angles_degrees": {"Cl–Ta–Cl": [63, 90, 101, 142, 143], "Cl–Ta–O": [105, 106]}, "zero_point_energy_eV": 0.959, "atoms_Å": "Ta 0.000 0.000 0.000; Cl 2.226 -0.149 -0.185; Cl -0.605 -2.062 -0.630; Cl -1.795 0.012 1.623; Cl 0.266 1.446 1.924; Si -0.912 2.000 -2.736; O -0.529 1.079 -1.318; H -1.513 1.020 -3.653; H 0.385 2.528 -3.186; H -1.847 3.028 -2.255"}}, {"species": "TaCl4(OSiH3)⁻", "spin": "doublet", "⟨S²⟩_in_ωB97M-V": 0.75, "starts_relaxed": {"by the learned potential": 21, "by DFT": 3}, "in_ωB97X-D3(BJ)": {"parts": [{"part": "Ta", "count": 1, "Hirshfeld_charge_e": 0.49, "Hirshfeld_spin": 0.78}, {"part": "Cl", "count": 1, "distances_Å": {"Ta–Cl": 2.41}, "Hirshfeld_charge_e": -0.34, "Hirshfeld_spin": 0.07}, {"part": "Cl", "count": 2, "distances_Å": {"Ta–Cl": 2.35}, "Hirshfeld_charge_e": -0.27, "Hirshfeld_spin": 0.05}, {"part": "Cl", "count": 1, "distances_Å": {"Ta–Cl": 2.439}, "Hirshfeld_charge_e": -0.31, "Hirshfeld_spin": 0.06}, {"part": "OSiH3", "count": 1, "distances_Å": {"Ta–O": 1.893}, "Hirshfeld_charge_e": -0.29, "Hirshfeld_spin": 0.01}], "angles_degrees": {"Cl–Ta–Cl": [90, 91, 116, 179], "Cl–Ta–O": [88, 91, 121, 122]}, "zero_point_energy_eV": 0.942, "atoms_Å": "Ta 0.000 0.000 0.000; Cl -0.846 1.071 1.986; Cl 1.462 1.799 -0.382; Cl 0.818 -1.082 -2.027; Cl 0.841 -1.778 1.284; Si -2.421 -0.663 -2.122; O -1.733 -0.068 -0.758; H -2.239 -2.128 -2.238; H -1.916 0.017 -3.337; H -3.884 -0.393 -2.027"}}], "notes_on_the_results": {"doubts": ["In ωB97M-V, TaCl3(OSiH3)⁻ is a mixture of spins (⟨S²⟩ is 0.19, against 0.00 for a pure singlet), and no energy is corrected for that.", "The singlet of TaCl4⁻ lies too close to its triplet to be sure of its spin."]}, "run_times": ["ωB97X-D3(BJ) relaxations of a neutral species, with its vibrations, and its single points in four functionals and with spin–orbit coupling, and its ions at that structure, its Hartree–Fock orbitals and its dipole in small fields, in PySCF, 3 runs (5 to 10 atoms): 790 to 1,470 s each on 8 vCPUs (AMD EPYC).", "CCSD(T) in a quadruple-zeta basis, in PySCF, 12 runs (9 to 10 atoms): 388 to 11,365 s each on 32 vCPUs (AMD EPYC, Intel Xeon).", "search over the ions' shapes, conformers and spins, with the learned potential OrbMol-v2, 4 runs (5 to 10 atoms): 27 to 52 s each on 4 vCPUs (AMD EPYC).", "ωB97X-D3(BJ) relaxations of a cation, with its vibrations, and its single points in four functionals and with spin–orbit coupling, in PySCF, 3 runs (5 to 10 atoms): 286 to 2,141 s each on 8 vCPUs (AMD EPYC).", "ωB97X-D3(BJ) relaxations of an anion, with its vibrations, and its single points in four functionals and with spin–orbit coupling, in PySCF, 3 runs (5 to 10 atoms): 1,325 to 2,654 s each on 8 vCPUs (AMD EPYC).", "ωB97X-D3(BJ) relaxations of a neutral species, with its vibrations, and its single points in four functionals and with spin–orbit coupling, and its ions at that structure, its Hartree–Fock orbitals and its dipole in small fields, in PySCF, 2 runs (1 to 5 atoms): 20 to 124 s each on 4 vCPUs (AMD EPYC).", "CCSD(T) in a quadruple-zeta basis, in PySCF, 6 runs (1 to 5 atoms): 6 to 59 s each on 4 vCPUs (AMD EPYC, Intel Xeon).", "ωB97X-D3(BJ) relaxations of a cation, with its vibrations, and its single points in four functionals and with spin–orbit coupling, in PySCF, 2 runs (1 to 5 atoms): 14 to 146 s each on 4 vCPUs (AMD EPYC).", "ωB97X-D3(BJ) relaxations of an anion, with its vibrations, and its single points in four functionals and with spin–orbit coupling, in PySCF, 2 runs (1 to 5 atoms): 13 to 72 s each on 4 vCPUs (AMD EPYC).", "CCSD(T) in a quadruple-zeta basis, in PySCF, 6 runs (5 atoms): 331 to 4,240 s each on 16 vCPUs (AMD EPYC, Intel Xeon)."]}